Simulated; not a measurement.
{"formula": "TaS2", "space_group": "P6_3/mmc", "property": "shifts of the vibrations at Γ with pressure", "method": {"name": "harmonic modes at Γ, from force constants by displacements in r²SCAN+rVV10, in cells with 2% less and more volume, with the shape and atoms relaxed, in the same magnetic order", "program": "The DFT code, with our own scripts for the modes and their slopes", "known_error": "In our only test on a metal, Sb, the slope was nearly twice the measured one, while in 14 insulators without moments, half of 62 measured slopes, all under 10 cm⁻¹ per GPa, were met within 0.4."}, "notes": ["A Grüneisen parameter is −d ln ν/d ln V, and a slope is that times the frequency over the bulk modulus, both at zero pressure and 0 K.", "A line whose frequency is imaginary or zero is given no shift.", "Under 50 cm⁻¹ neither a Grüneisen parameter nor a slope counts as a value, since a small error in the forces can change them much.", "In our tests, two codes' Grüneisen parameters differed by up to 0.15 for lines above 170 cm⁻¹, and mostly by up to 0.4 for those from 90 to 150, and none under 90 was compared. For a line near 90 cm⁻¹ that pressure softens fast, they were −5.9 and −4.4.", "In our tests on 20 non-magnetic metals in r²SCAN, 1.5 times the k-points along each axis changed the highest line's Grüneisen parameter by 3% or less in 18, and by 10 and 14% in the other two.", "A negative frequency is an imaginary one.", "The k-points can move a metal's low modes far: in our tests a denser mesh raised one by half in one metal, and made a large imaginary one real in another.", "The values leave out spin–orbit coupling.", "The remaining notes are on the crystal's structure and ground state.", "The magnetic orders were compared without spin–orbit coupling, which is strong on Ta, and can change which is lowest."], "caution": "Some of these results are doubtful; see the notes after them.", "values": {"highest_mode_slope_cm-1_per_GPa": 5.7, "highest_mode_gruneisen_parameter": 0.42, "least_gruneisen_parameter_of_modes_from_50_cm-1": -0.04, "modes": [{"frequency_cm-1": -17, "symmetry": "E2g", "allowed_in": "Raman", "gruneisen_parameter": null, "slope_cm-1_per_GPa": null, "kinetic_energy_and_motion": "Ta 73%, S 27%"}, {"frequency_cm-1": 38, "symmetry": "B1g", "allowed_in": "neither Raman nor infrared", "gruneisen_parameter": null, "slope_cm-1_per_GPa": null, "kinetic_energy_and_motion": "Ta 76%, S 24%"}, {"frequency_cm-1": 220, "symmetry": "E1g", "allowed_in": "Raman", "gruneisen_parameter": -0.04, "slope_cm-1_per_GPa": -0.3, "kinetic_energy_and_motion": "S 100%"}, {"frequency_cm-1": 225, "symmetry": "E2u", "allowed_in": "neither Raman nor infrared", "gruneisen_parameter": 0.28, "slope_cm-1_per_GPa": 2.2, "kinetic_energy_and_motion": "S 100%"}, {"frequency_cm-1": 278, "symmetry": "E2g", "allowed_in": "Raman", "gruneisen_parameter": 0.29, "slope_cm-1_per_GPa": 2.8, "kinetic_energy_and_motion": "S 73%, Ta 27%; stretches Ta–S"}, {"frequency_cm-1": 279, "symmetry": "E1u", "allowed_in": "infrared", "gruneisen_parameter": 0.33, "slope_cm-1_per_GPa": 3.1, "kinetic_energy_and_motion": "S 74%, Ta 26%; stretches Ta–S"}, {"frequency_cm-1": 362, "symmetry": "A2u", "allowed_in": "infrared", "gruneisen_parameter": 0.13, "slope_cm-1_per_GPa": 1.6, "kinetic_energy_and_motion": "S 74%, Ta 26%; stretches Ta–S"}, {"frequency_cm-1": 379, "symmetry": "B1g", "allowed_in": "neither Raman nor infrared", "gruneisen_parameter": 0.63, "slope_cm-1_per_GPa": 8.2, "kinetic_energy_and_motion": "S 76%, Ta 24%; stretches Ta–S"}, {"frequency_cm-1": 391, "symmetry": "B2u", "allowed_in": "neither Raman nor infrared", "gruneisen_parameter": 0.12, "slope_cm-1_per_GPa": 1.7, "kinetic_energy_and_motion": "S 100%; stretches Ta–S"}, {"frequency_cm-1": 397, "symmetry": "A1g", "allowed_in": "Raman", "gruneisen_parameter": 0.42, "slope_cm-1_per_GPa": 5.7, "kinetic_energy_and_motion": "S 100%; stretches Ta–S"}], "bulk_modulus_GPa": 29, "percent_change_of_axes_for_1_percent_of_volume": {"a": 0.11, "c": 0.78}}, "structure": {"cell": {"a": 3.326, "c": 13.351}, "sites": [["Ta", "2c", "1/3", "2/3", 0.25], ["S", "4e", 0, 0, 0.1334]], "relaxed_in": "r²SCAN+rVV10", "starting_structure": "a calculated one from the Materials Project"}, "ground_state": {"method": "r²SCAN+rVV10", "program": "dft", "energy_above_hull_meV_per_atom": 26, "magnetic_order": "ferromagnetic", "kind_of_order_is_decided_in_this_method": false}, "notes_on_the_results": {"notes": ["If it's really a metal, free electrons largely hide the infrared lines.", "The lowest frequency is too near zero to tell whether the crystal would distort, since for such a vibration a real one under 34 cm⁻¹ can't be told from an imaginary one.", "Its harmonic spectrum, by frozen waves, has a mode of 17i cm⁻¹ at Γ, so the crystal may distort at 0 K, and all of this is for the undistorted structure. r²SCAN can invent an imaginary mode in a magnetic metal: in our test it gave a stable ferromagnet (hcp Co) a large one, in two programs.", "The remaining notes are on the crystal's structure and ground state.", "The crystal's relaxation moved far from the starting structure.", "The crystal lies 26 meV per atom above another structure of this formula, a measured one (COD 9007815) in space group P6_3/mmc too but with its atoms arranged differently.", "The magnetic order is undecided, since the lowest states are too close to rank with confidence. DFT often gives a metal weak moments that the real one lacks, so this one's may not be real.", "Spin–orbit coupling takes the ground state's largest spin moment from 0.31 to 0.18 μB."]}, "run_times": {"this_property": ["r²SCAN+rVV10 relaxation in a fixed cell, 7 runs (6 atoms, 900 k-points, spin-polarised): from 7 s (1 step) to 15 s (3 steps) on 16 vCPUs (AMD EPYC), summing to 82 s.", "r²SCAN+rVV10 finite-difference Γ-point phonons with their ground state, 3 runs (6 atoms, 900 k-points, spin-polarised): 2.5 to 2.7 min each on 16 vCPUs, summing to 7.8 min.", "Together these used 2.4 vCPU-hours."]}}